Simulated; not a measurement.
{"formula": "C7H5Cl6OSb", "space_group": "P2_1/m", "property": "orbital make-up of the electronic states", "method": {"name": "r²SCAN+rVV10, with Löwdin's projections of the states", "program": "our DFT code", "known_error": "In our tests on 61 crystals, our DFT code and VASP agreed within 0.05 eV on a centre and 1 point on a share nine times in ten, but another choice of orbitals often changes a share by 10 to 60% of itself, and typically moves a centre by 0.1 eV, or by 0.3 for an early metal's d and 0.7 for a metal's p."}, "notes": ["Our DFT code projects the states on free atoms' orbitals, made orthogonal by Löwdin's method, and our own script averages over energy, so counts and shares are approximate.", "A shell's centre is the mean energy of the middle 80% of its filled states, over all its element's atoms, and its marks are the means around their 10% and 90% points. Its count includes its share of the bonds, so a formally empty shell has one too.", "What a shell has below the lowest energy that is counted, as in the 2s bands of N, O and F, is left out, so its count can be short.", "Energies are from the valence-band top, and states are counted down to −12 eV, or −17 for Sb 5s. A shell may have gaps between its marks, so its centre is a mean and needn't be a level. Weight in a distant band can pull a mark far out, and the centre too.", "The shares of the highest filled and the lowest empty state are means over any states that are degenerate with them. Those within 0.3 eV can differ, since a flatter band nearby can outweigh that state.", "The rest of the states lies in shells that aren't named, such as most elements' outer s, or in no orbital, as between the atoms.", "These states are calculated without spin–orbit coupling, which would split Sb 5p.", "The remaining notes are on the crystal's structure and ground state.", "In a crystal of molecules, the gap in r²SCAN+rVV10 was typically 35 to 45% narrower than by G₀W₀ in our tests."], "values": {"filled_shells": {"Sb 5s": {"electrons_per_atom": 1.2, "centre_eV": -10.78, "lower_mark_eV": -15.7, "upper_mark_eV": -7.0}, "Sb 5p": {"electrons_per_atom": 1.4, "centre_eV": -4.42, "lower_mark_eV": -6.9, "upper_mark_eV": -3.2}, "H 1s": {"electrons_per_atom": 0.7, "centre_eV": -4.88, "lower_mark_eV": -9.0, "upper_mark_eV": -2.2}, "C 2p": {"electrons_per_atom": 2.7, "centre_eV": -4.13, "lower_mark_eV": -8.8, "upper_mark_eV": -0.4}, "O 2p": {"electrons_per_atom": 4.6, "centre_eV": -4.58, "lower_mark_eV": -9.0, "upper_mark_eV": -1.5}, "Cl 3p": {"electrons_per_atom": 5.3, "centre_eV": -1.9, "lower_mark_eV": -4.7, "upper_mark_eV": -0.7}}, "shares_within_0.3_eV_of_the_valence_band_top_percent": {"C 2p": 89, "Cl 3p": 9, "O 2p": 1}, "shares_within_0.3_eV_of_the_conduction_band_bottom_percent": {"Cl 3p": 56, "Sb 5s": 34, "O 2p": 2, "C 2p": 2, "Sb 5p": 1, "the rest": 5}, "shares_of_the_highest_filled_state_percent": {"C 2p": 95, "Cl 3p": 5}, "shares_of_the_lowest_empty_state_percent": {"Cl 3p": 54, "Sb 5s": 35, "O 2p": 3, "C 2p": 1, "H 1s": 1, "the rest": 6}}, "structure": {"cell": {"a": 8.838, "b": 7.152, "c": 10.45, "beta": 102.6}, "sites": [["Sb", "2e", 0.1433, 0.25, 0.3201], ["H", "2e", 0.2085, 0.25, 0.9409], ["H", "2e", 0.24, 0.25, 0.7108], ["H", "2e", 0.5037, 0.25, 0.6662], ["H", "2e", 0.7043, 0.25, 0.0783], ["H", "2e", 0.7351, 0.25, 0.8488], ["C", "2e", 0.3226, 0.25, 0.9191], ["C", "2e", 0.3409, 0.25, 0.7913], ["C", "2e", 0.4248, 0.25, 0.1549], ["C", "2e", 0.4536, 0.25, 0.0234], ["C", "2e", 0.4897, 0.25, 0.7666], ["C", "2e", 0.6031, 0.25, -0.0018], ["C", "2e", 0.6202, 0.25, 0.8694], ["O", "2e", 0.2909, 0.25, 0.1722], ["Cl", "2e", 0.5818, 0.25, 0.2855], ["Cl", "2e", 0.9758, 0.25, 0.4638], ["Cl", "4f", 0.0085, 0.0191, 0.1783], ["Cl", "4f", 0.3094, 0.0181, 0.4329]], "relaxed_in": "r²SCAN+rVV10", "starting_structure": "a measured one from the Crystallography Open Database"}, "ground_state": {"method": "r²SCAN+rVV10", "program": "our DFT code", "energy_above_hull_meV_per_atom": 183, "magnetic_order": "none"}, "run_times": {"this_property": ["Our DFT code, r²SCAN+rVV10 single point with density of states (40 atoms, 36 k-points, 336-point k-mesh for the density of states): 1.7 min on 16 vCPUs (Intel Xeon)."]}}